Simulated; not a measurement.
{"formula": "RhIrZnSn", "space_group": "F-43m", "property": "band gap", "method": {"name": "HSE06, without phonons or spin–orbit coupling", "program": "dft", "known_error": "In our tests HSE06 closed several narrow gaps, of up to 0.3 eV, and an optical one of 0.75 eV. A zero can also be false where the real crystal has a lower symmetry."}, "values": {"band_gap_eV": 0.0, "band_gap_with_spin_orbit_eV": null}, "structure": {"cell": {"a": 6.229}, "sites": [["Rh", "4a", 0, 0, 0], ["Ir", "4b", 0.5, 0.5, 0.5], ["Zn", "4c", 0.25, 0.25, 0.25], ["Sn", "4d", 0.75, 0.75, 0.75]], "relaxed_in": "r²SCAN", "starting_structure": "a calculated one from the Alexandria database"}, "ground_state": {"method": "r²SCAN", "program": "dft", "energy_above_hull_meV_per_atom": 46, "band_gap_eV": 0.0, "band_gap_with_spin_orbit_eV": 0.0, "magnetic_order": "none"}, "notes_on_the_results": {"notes": ["HSE06 with spin–orbit coupling wasn't run, since so plain a metal would have no gap with it either."]}, "run_times": {"this_property": ["HSE06 single point with band energies (4 atoms, 6×6×6 k-mesh, bands at 5 k-points): 14 s on 16 vCPUs (AMD EPYC)."]}}